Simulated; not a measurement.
{"formula": "SrCO3", "space_group": "Pnma", "property": "relaxed structure and ground state", "method": {"name": "PBE", "program": "dft", "in_general": "The crystal is relaxed with density functional theory in a plane-wave PAW code, using PBE, a GGA functional, with spin. DFT starts from a learned potential's guess (PET-MAD or PET-OMat) where that lies near the starting structure, and from the starting structure too where the guess goes far. A few collinear magnetic orders are tried wherever a moment survives, and the relaxation keeps the starting symmetry unless such an order lowers it. All this is at 0 K, for perfectly ordered crystals, without zero-point energy, spin–orbit coupling, a Hubbard U or long-range dispersion forces."}, "structure": {"cell": {"a": 6.143, "b": 5.154, "c": 8.486}, "sites": [["Sr", "4c", 0.2437, 0.25, 0.0838], ["C", "4c", 0.0827, 0.25, 0.7415], ["O", "4c", 0.0915, 0.25, 0.5891], ["O", "8d", 0.0838, 0.0322, 0.8183]], "relaxed_in": "PBE", "starting_structure": "a measured one from the Crystallography Open Database", "before_relaxation": {"space_group": "Pnma", "cell": {"a": 6.02, "b": 5.093, "c": 8.376}, "sites": [["Sr", "4c", 0.2417, 0.25, 0.0841], ["C", "4c", 0.08, 0.25, 0.742], ["O", "4c", 0.095, 0.25, 0.587], ["O", "8d", 0.088, 0.031, 0.819]]}}, "values": {"volume_Å3_per_atom": 13.43, "density_g_per_cm3": 3.65, "formation_energy_eV_per_atom": -2.288, "band_gap_eV": 4.5, "least_direct_gap_eV": 4.51, "magnetic_order": "none"}, "measured": ["Measured at an unlisted temperature: a = 6.020 Å, b = 5.093 Å and c = 8.376 Å (Pannhorst and Löhn, Zeitschrift für Kristallographie 131, 455, 1970; COD 9008198). The relaxed volume is 4.6% larger. In the measured cell, the relaxed fractional coordinates put every atom within 0.03 Å of its measured place."], "notes_on_the_results": {"notes": ["Relaxed SrCO₃: space group Pnma, 20 atoms in the primitive cell, 13.43 Å³ per atom, 3.65 g/cm³", "Neighbours: Sr has 9 O at 2.59 to 2.77 Å. C has 3 O (1 at 1.29 and 2 at 1.30 Å). O1 has 1 C at 1.29 Å and 3 Sr (1 at 2.59 and 2 at 2.77 Å). O2 has 1 C at 1.30 Å and 3 Sr (1 at 2.62, 1 at 2.68 and 1 at 2.70 Å). The shortest Sr–C distance is 3.07 Å.", "Formation energy: −2.288 eV per atom, from fcc Sr (space group Fm-3m), graphite (space group P6_3/mmc) and O₂ molecules.", "Magnetism: no moments survive from a start with parallel spins.", "Band gap (PBE): 4.50 eV, indirect, from the zone-boundary point k = (0.5, 0, 0) to Γ. The least direct gap is 4.51 eV, at Γ. Here k is in the reciprocal axes of the conventional cell."]}, "run_times": {"this_calculation": ["PBE single point, 2 runs (20 atoms): 8 s (36 k-points, spin-polarised) and 15 s (144 k-points) on 4 vCPUs.", "PBE relaxation (20 atoms, 36 k-points, 8 steps): 21 s on 4 vCPUs (AMD EPYC).", "PBE single point with band energies (20 atoms, 36 k-points, bands at 73 k-points): 4 s on 16 vCPUs (AMD EPYC).", "PBE single point with band energies (20 atoms, 36 k-points, bands at 15 k-points): 4 s on 4 vCPUs (AMD EPYC).", "Together these used 4.3 vCPU-minutes."]}}